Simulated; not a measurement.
{"formula": "Ru2MoGa", "space_group": "Fm-3m", "property": "orbital make-up of the electronic states", "method": {"name": "r²SCAN, with Löwdin's projections of the states", "program": "our DFT code", "known_error": "In our tests on 61 crystals, our DFT code and VASP agreed within 0.05 eV on a centre and 1 point on a share nine times in ten, but another choice of orbitals often changes a share by 10 to 60% of itself, and typically moves a centre by 0.1 eV, or by 0.3 for an early metal's d and 0.7 for a metal's p."}, "notes": ["Our DFT code projects the states on free atoms' orbitals, made orthogonal by Löwdin's method, and our own script averages over energy, so counts and shares are approximate.", "A shell's centre is the mean energy of the middle 80% of its filled states, over all its element's atoms, and its marks are the means around their 10% and 90% points. Its count includes its share of the bonds, so a formally empty shell has one too.", "Energies are from the Fermi level, and states are counted down to −12 eV, or −17 for Mo 4d, Ga 4s and Ga 4p. A shell may have gaps between its marks, so its centre is a mean and needn't be a level. Weight in a distant band can pull a mark far out, and the centre too.", "Densities of states are of both spins, and are converged to about 5%, except beside narrow peaks and in dips. Those at the Fermi level are averaged over about 0.1 eV, so beside a steep edge they take in its tail.", "The rest of the states lies in shells that aren't named, such as most elements' outer s, or in no orbital, as between the atoms. Most metals' empty p shells aren't projected on, so their neighbours' counts and shares take in part of that weight.", "The remaining notes are on the crystal's structure and ground state.", "r²SCAN can give a metal moments that are too large, or that the real one lacks, and can choose the wrong order."], "structure": {"cell": {"a": 6.095}, "sites": [["Ru", "8c", 0.25, 0.25, 0.25], ["Mo", "4a", 0, 0, 0], ["Ga", "4b", 0.5, 0.5, 0.5]], "relaxed_in": "r²SCAN", "starting_structure": "a calculated one from the Alexandria database"}, "values": {"filled_shells": {"Ru 4d": {"electrons_per_atom": 7.3, "centre_eV": -3.42, "lower_mark_eV": -5.6, "upper_mark_eV": -1.6}, "Mo 4d": {"electrons_per_atom": 5.0, "centre_eV": -3.75, "lower_mark_eV": -6.1, "upper_mark_eV": -0.6}, "Ga 4s": {"electrons_per_atom": 1.1, "centre_eV": -7.97, "lower_mark_eV": -9.4, "upper_mark_eV": -2.2}, "Ga 4p": {"electrons_per_atom": 2.2, "centre_eV": -4.51, "lower_mark_eV": -6.3, "upper_mark_eV": -2.0}}, "states_at_the_fermi_level_per_eV_per_atom": 0.54, "mean_states_per_eV_per_atom_in_ranges_from_the_fermi_level": {"−1.5 to 0 eV": 0.36, "−0.3 to 0 eV": 0.52, "0 to 0.3 eV": 1.11, "0 to 1.5 eV": 1.24}, "shares_at_the_fermi_level_percent": {"Mo 4d": 59, "Ru 4d": 35, "Ga 4s": 2, "Ga 4p": 1, "the rest": 2}, "states_at_the_fermi_level_per_eV_per_atom_of_its_element": {"Ru 4d": 0.39, "Mo 4d": 1.3, "Ga 4s": 0.04, "Ga 4p": 0.028}}, "ground_state": {"method": "r²SCAN", "program": "our DFT code", "energy_above_hull_meV_per_atom": 63, "magnetic_order": "antiferromagnetic"}, "notes_on_the_results": {"notes": ["Within 1.5 eV of the Fermi level the density of states, per eV and atom and averaged over about 0.1 eV, is highest (1.69) at +0.30 eV. It stays above half of that from +0.12 to +1.48 eV. Within 1.5 eV of the Fermi level it is lowest (0.13) at −0.75 eV."]}, "run_times": {"this_property": ["Our DFT code, r²SCAN single point with density of states (8 atoms, 384 k-points, 2,475-point k-mesh for the density of states, spin-polarised): 52 s on 16 vCPUs (Intel Xeon)."]}}